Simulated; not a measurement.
{"formula": "Ag2WO4", "space_group": "Fd-3m", "property": "the gap's shift by zero-point motion and by warming, and its slope", "method": {"name": "the gap with temperature, starting from the crystal as relaxed in r²SCAN", "program": "VASP 6.6.1; our DFT code; the learned potential PET-OMAD; the learned potential PET-MAD", "settings": {"functional": "r2SCAN"}, "run_in": "r²SCAN", "in_general": "Second-order perturbation theory (Allen, Heine and Cardona, non-adiabatic) shifts the ground state's band edges by PBEsol's or r²SCAN's harmonic phonons, corrected for long polar waves. Thermal expansion comes from a learned potential, which relaxes the crystal itself, and its effect from the ground state's method. Anharmonicity, spin–orbit coupling and excitons are omitted. PBE's zero-point shifts mostly lie within 25% of measured ones (Miglio and others, 2020), and slopes are usually too gentle. A run that names no functional takes r²SCAN where the tool allows that for the crystal, and otherwise PBEsol. In our tests on 15 crystals, r²SCAN's zero-point shifts were 40% over measured ones at the median. PBEsol's shifts are ABINIT's or Quantum ESPRESSO 7.5's, with our own pseudopotentials. r²SCAN's are VASP's, from displaced supercells. Our scripts join the sums and work out α, the expansion, supercells' force constants and, outside ABINIT, the longest waves."}, "caution": "Some of these results are doubtful; see the notes after them.", "values": {"zero-point_shift_of_the_gap_with_r²SCAN's_phonons_in_meV": null, "shift_of_the_gap_at_300_K_from_the_static_crystal's_with_r²SCAN's_phonons_in_meV": null, "change_of_the_gap_with_temperature_near_300_K_with_r²SCAN's_phonons_in_meV/K": null, "change_of_the_gap_with_temperature_near_300_K_at_a_fixed_lattice_with_r²SCAN's_phonons_in_meV/K": null, "zero-point_shift_of_the_gap_at_a_fixed_lattice_with_r²SCAN's_phonons_in_meV": null, "shift_of_the_gap_at_300_K_at_a_fixed_lattice_with_r²SCAN's_phonons_in_meV": null, "band_gap_at_300_K_with_r²SCAN's_phonons_in_eV": null, "Fröhlich_coupling_α_of_the_more_strongly_coupled_carrier_with_r²SCAN's_phonons": null}, "structure": {"origin_choice": 2, "cell": {"a": 9.345}, "sites": [["Ag", "16c", 0, 0, 0], ["W", "8b", 0.375, 0.375, 0.375], ["O", "32e", 0.2646, 0.2646, 0.2646]], "relaxed_in": "r²SCAN", "starting_structure": "a calculated one from the Open Quantum Materials Database"}, "notes_on_the_results": {"notes": ["The gap with temperature, by the non-adiabatic theory of Allen, Heine and Cardona in VASP, with r²SCAN's electrons and harmonic phonons in the ground state's own cell: not settled. In r²SCAN a phonon branch is imaginary or nearly so between the wave vectors that were calculated. Either the crystal is close to a distortion or the interpolation fails, and harmonic averages can't be trusted. What was calculated follows, but may be far off, and counts as no value. Relaxed again in this calculation, the atoms move by up to 0.01 Å. Between the ground state's band edges this calculation has a gap of 2.04 eV.", "At a fixed lattice, zero-point motion moves the valence edge (at Γ) by +208 meV and the conduction edge (at Γ) by −102, and so the gap by −310. At 300 K these are +537, −226 and −762 meV.", "For comparison, the long-range field of polar phonons alone would bind a hole by 148 meV (α = 4.7, with ⟨√m⟩² = 2.8 electron masses), and an electron by 69 meV (α = 2.2, with ⟨√m⟩² = 0.62 electron masses). That is Fröhlich's αħω, with ε∞ = 4.3, ε₀ = 9.2 and a mean polar phonon of 31 meV. The Born charges and ε∞ are by perturbation theory in our DFT code, with r²SCAN.", "The phonons' mean energy is 35 meV. The atoms' root mean square displacements along one axis at 0 and 300 K are, in pm: O 7.2 and 22.9; Ag 5.4 and 23.7; W 4.0 and 20.7.", "The crystal distorts, or has imaginary modes at rest or under a slight strain, in the learned potential PET-OMAD, which relaxes the structure in place of DFT. The thermal expansion is left out, since in the learned potential PET-MAD, which relaxes the structure in place of DFT, the crystal's phonons, averaged over its pulls and pushes, have an imaginary mode of 18i cm⁻¹. It may be unstable, or turn so under a slight strain, but a potential can also invent such a mode.", "Without the expansion there are no totals. At a fixed lattice, the gap changes by −1.846 meV/K near 300 K. None of these shifts is settled.", "The phonons were calculated in one supercell, of 112 atoms and with one wave vector for its electrons, and interpolated to a mesh of 12×12×12, with a correction for longer polar waves. Halving that mesh moves the shifts at 0 and 300 K by 22 and 61 meV, and the slope by 0.30 meV/K, so they are rough. The sum's broadening, of 20 meV, makes the polar phonons' part of the slope a tenth or two too steep. Some phonons come out imaginary or next to zero from the interpolation, and the imaginary ones are left out. O, Ag and W move so far that anharmonicity, which is left out, probably matters at 300 K. Spin–orbit coupling is left out, which with W can change an edge and its shift.", "A second run, in a wider supercell, could outlast the 20 hours that a run is given here."]}, "run_times": {"this_calculation": ["Our DFT code, r²SCAN single point (14 atoms, 4×4×4 k-mesh): 10 s on 4 vCPUs (AMD EPYC).", "Our DFT code, r²SCAN DFPT permittivity and Born charges with their ground state (14 atoms, 4×4×4 k-mesh, further k-points of its own for the field's response): 26 s on 4 vCPUs (AMD EPYC).", "The learned potential PET-OMAD, relaxation, and quasi-harmonic phonons in supercells (14-atom unit cell): 71 s on 4 vCPUs (AMD EPYC).", "The learned potential PET-MAD, relaxation, and quasi-harmonic phonons in supercells (14-atom unit cell): 75 s on 4 vCPUs (AMD EPYC)."]}}